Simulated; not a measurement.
{"formula": "Ca3LaMn2Ir2O12", "space_group": "P1", "property": "Bader charges", "method": {"name": "r²SCAN+U (U = 1.7 eV on Mn), with Bader's analysis of the density", "program": "our DFT code", "known_error": "In our tests on over 100 crystals, our DFT code's and VASP's mean charges of an element differed by 0.01 e in the median, and by about 0.3 e at most, in perchlorates, where our DFT code's match a calculation with all the electrons."}, "notes": ["Sites are numbered by element in the order of the structure's list, and are given only where an element's atoms differ by 0.05 e or more.", "A Bader charge is not an oxidation state: in a salt it's usually smaller, and in an alloy it also counts how the atoms share the space.", "Our own script averages the atoms' charges, and gives any maximum of the density on a bond between two like atoms of a non-metal or metalloid to those atoms.", "Electrons between the atoms, as in an electride, count as an atom's unless the density has a maximum there.", "The values leave out spin–orbit coupling.", "The remaining notes are on the crystal's structure and ground state.", "The magnetic orders were compared without spin–orbit coupling, which is strong on Ir, and can change which is lowest.", "r²SCAN+U can choose the wrong magnetic order, or give one to a crystal that really has none."], "caution": "The crystal's structure or ground state is in some doubt; see the notes after the results.", "values": {"mean_charges_e": {"Ca": 1.61, "La": 2.15, "Mn": 1.81, "Ir": 1.87, "O": -1.19}, "charges_of_unlike_sites_e": {"O1": -1.22, "O2": -1.2, "O3": -1.19, "O4": -1.21, "O5": -1.2, "O6": -1.21, "O7": -1.16, "O8": -1.2, "O9": -1.2, "O10": -1.19, "O11": -1.19, "O12": -1.17}, "mean_basin_volumes_Å3": {"Ca": 11.3, "La": 16.7, "Mn": 7.8, "Ir": 11.6, "O": 12.0}}, "structure": {"cell": {"a": 5.449, "b": 5.614, "c": 7.624, "alpha": 90.3, "beta": 90.19, "gamma": 88.32}, "sites": [["Ca", "1a", 0, 0, 0], ["Ca", "1a", 0.0228, 0.1137, 0.4999], ["Ca", "1a", 0.4965, 0.6169, 0.5014], ["La", "1a", 0.5208, 0.513, 0.002], ["Mn", "1a", 0.0116, 0.5578, 0.7442], ["Mn", "1a", 0.5116, 0.0581, 0.2562], ["Ir", "1a", 0.0123, 0.5569, 0.2554], ["Ir", "1a", 0.5111, 0.059, 0.747], ["O", "1a", 0.0891, 0.5852, -0.0028], ["O", "1a", 0.2015, 0.8424, 0.3016], ["O", "1a", 0.2218, 0.867, 0.7043], ["O", "1a", 0.3184, 0.3543, 0.3005], ["O", "1a", 0.3131, 0.3628, 0.7043], ["O", "1a", 0.418, 0.0771, 1.0033], ["O", "1a", 0.6079, 0.0274, 0.4997], ["O", "1a", 0.7161, 0.7622, 0.792], ["O", "1a", 0.7136, 0.7671, 0.2082], ["O", "1a", 0.798, 0.2525, 0.8009], ["O", "1a", 0.8243, 0.2712, 0.2002], ["O", "1a", 0.9148, 0.5263, 0.5032]], "relaxed_in": "r²SCAN+U (U = 1.7 eV on Mn)", "starting_structure": "a calculated one from the Alexandria database"}, "ground_state": {"method": "r²SCAN+U", "program": "our DFT code", "energy_above_hull_meV_per_atom": 45, "magnetic_order": "ferrimagnetic", "kind_of_order_is_decided_in_this_method": false}, "notes_on_the_results": {"notes": ["The remaining notes are on the crystal's structure and ground state.", "The crystal comes out as a metal with its U, which suits insulators: a U favours moments, and an order of charges or orbitals that would open a gap can be missed.", "Spin–orbit coupling takes the ground state's density of states at the Fermi level from 0.26 to 0.32 per eV per atom."]}, "run_times": {"this_property": ["Our DFT code, r²SCAN+U single point with Bader charges (20 atoms, 432 k-points, spin-polarised): 5.8 min on 16 vCPUs (AMD EPYC)."]}}